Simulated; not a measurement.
{"formula": "MnPtAsO6", "space_group": "C2/c", "property": "magnetic ground state among collinear orders", "method": {"name": "r²SCAN+U (U = 1.7 eV on Mn)", "program": "dft", "known_error": "On oxides and halides with a U in our tests, it told rightly whether a magnet has a net moment or is an antiferromagnet in 158 of 184, missed measured ordered moments by 0.3 μB on average, and gave an order to 10 of 11 that really have none. Its competing phases and elements may have used one too. Put on one zero, their energies agreed within 0.13 meV per atom in nine of ten, but about one magnetic run in fifty ended in another state."}, "notes": ["The moments are spins alone, and a site's is that within a sphere whose radius is about 0.4 of its atom's shortest bond.", "A label such as O3 counts that element's sites, in the structure's order.", "The values with spin–orbit coupling rest on a further run, with no atom moved and the spins started along c. All the others leave it out.", "The polarisation is averaged over about 0.1 eV.", "With a U, an order of the d orbitals can distort a crystal far more than it really does."], "caution": "Some of these results are doubtful; see the notes after them.", "structure": {"cell": {"a": 5.048, "b": 8.452, "c": 8.714, "beta": 93.64}, "sites": [["Mn", "4a", 0, 0, 0], ["Pt", "4e", 0, 0.3307, 0.25], ["As", "4e", 0, 0.6634, 0.25], ["O", "8f", 0.139, 0.49, 0.6341], ["O", "8f", 0.1492, 0.1805, 0.6327], ["O", "8f", 0.1826, 0.1673, 0.1284]], "relaxed_in": "r²SCAN+U (U = 1.7 eV on Mn)", "starting_structure": "a calculated one from the Alexandria database"}, "values": {"magnetic_order": "ferromagnetic", "kind_of_order_is_decided_in_this_method": false, "net_moment_μB_per_formula_unit": 4.0, "magnetisation_T": 0.5, "site_moments_μB": {"Mn": 3.58, "O3": -0.03}, "spin_polarisation_at_fermi_level_percent": 95, "whole_band_gap_of_the_insulating_spin_eV": 2.43, "with_spin_orbit": {"sizes_of_spin_moments_μB": {"Mn": 3.58}, "net_spin_moment_μB_per_formula_unit": 4.01}, "without_it_on_the_same_k_points": {"sizes_of_spin_moments_μB": {"Mn": 3.58}, "net_spin_moment_μB_per_formula_unit": 4.0}, "list_of_orders_from_another_structure_or_filling": [{"order": "parallel spins", "energy_meV_per_magnetic_atom": 0}, {"order": "spins opposed in none of the Mn–Mn pairs at 4.36 Å and half at 4.92 Å", "energy_meV_per_magnetic_atom": 11.1}, {"order": "spins opposed in all of the Mn–Mn pairs at 4.36 Å and all at 4.92 Å", "energy_meV_per_magnetic_atom": 12.8}, {"order": "spins opposed in all of the Mn–Mn pairs at 4.36 Å and half at 4.92 Å", "energy_meV_per_magnetic_atom": 16.8}]}, "ground_state": {"method": "r²SCAN+U", "program": "dft", "energy_above_hull_meV_per_atom": 50}, "notes_on_the_results": {"notes": ["By their coarse meshes of k-points, the list's energies can be several meV off.", "The runs in the list of orders had another structure, spin state or filling of the orbitals than the ground state, so their energies don't measure the coupling of its spins.", "The crystal's relaxation began in space group P-31c with 18 atoms in the primitive cell, and didn't keep that symmetry.", "This is the lowest state found from 25 collinear starts. The list's distances and energies, per Mn, are from rougher runs with fewer k-points, on one structure close to the final one. With the two compared states relaxed and with the full k-points, the best other state lies 10.1 meV per Mn higher. The gap depends on the magnetic order: on the k-points of the final runs in r²SCAN+U, an order with opposed spins at +10.1 meV per Mn has a gap of about 0.3 eV, where the given order has none. The list leaves out further states, from +18.0 up.", "The starting structure's symmetry leaves electrons in a partly filled degenerate level, so strains that split it were tried too, and led to this state.", "Parallel spins gain 69 meV per Mn on leaving the crystal's symmetry, under which the electrons share a degenerate level's orbitals equally. That comes from filling some of those orbitals rather than others, together with the distortion, and mostly from the filling if the atoms hardly move.", "The electrons with a U may settle in several states, and this is the lowest that a search found in this cell. The orbitals with a U have less symmetry than the starting structure, and the atoms were free to follow.", "It is a half-metal, with its gap in the minority spin.", "The crystal comes out as a metal with its U, which suits insulators: a U favours moments, and an order of charges or orbitals that would open a gap can be missed."]}}